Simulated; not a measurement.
{"formula": "Fe3Al2Ge", "space_group": "P6_3/mmc", "property": "electric field gradients and quadrupole couplings", "method": {"name": "r²SCAN", "program": "dft", "known_error": "In our tests on 74 crystals, none a known magnet or with a U, 83 quadrupole couplings lay typically 10% from the measured ones, but small ones can be far off, and in four salts with nearly degenerate d orbitals Fe's Mössbauer splittings were mostly 1.6 to 3 times too large."}, "notes": ["The gradients are for atoms at rest. Vzz is the tensor's principal value of largest size. A coupling is the size of eQVzz/h, for the isotope's tabulated quadrupole moment Q (Stone, IAEA, INDC(NDS)-0833, 2021).", "The gradients are those of the magnetic state, whose order, uneven filling of the orbitals or slight distortion can give a site a gradient or an asymmetry that the structure's symmetry forbids. Where it makes a site's atoms differ, the largest is given. An NQR line leaves out the hyperfine field of that order, which would split it.", "The remaining notes are on the crystal's structure and ground state.", "r²SCAN puts the magnetic metals Cr, Fe and Co too low in energy beside many of their compounds, so one that has been made can seem unstable, most of all where that element is among its competing phases.", "r²SCAN can give a metal moments that are too large, or that the real one lacks, and can choose the wrong order."], "caution": "Some of these results are doubtful; see the notes after them.", "structure": {"cell": {"a": 4.905, "c": 7.535}, "sites": [["Fe", "6h", 0.1727, 0.3454, 0.25], ["Al", "4f", "1/3", "2/3", 0.5646], ["Ge", "2a", 0, 0, 0]], "relaxed_in": "r²SCAN", "starting_structure": "a calculated one from the Alexandria database"}, "values": {"sites": {"Fe": {"Vzz_1e21_V_per_m2": -6.4, "asymmetry": 0.15}, "Al": {"Vzz_1e21_V_per_m2": -1.6, "asymmetry": 0.0, "Vzz_axis": "along c (towards a neighbouring Al)", "isotope": "27Al", "quadrupole_coupling_size_MHz": 5.68, "highest_NQR_line_MHz": 1.7}, "Ge": {"Vzz_1e21_V_per_m2": -15.7, "asymmetry": 0.0, "isotope": "73Ge", "quadrupole_coupling_size_MHz": 74.6, "highest_NQR_line_MHz": 12.4}}}, "ground_state": {"method": "r²SCAN", "program": "dft", "energy_above_hull_meV_per_atom": 52, "magnetic_order": "antiferromagnetic"}, "notes_on_the_results": {"notes": ["By Löwdin's projections, Al's p orbital along the axis of Vzz holds 0.90 electrons, and the two across it 0.75 each on average. These counts move charge from anions to cations, so they compare only between sites with like neighbours, and to about 0.03 electron. In our tests an imbalance of under 0.2 electron followed the gradient poorly.", "At Fe and Ge, a coarser mesh of k-points may change the gradient by up to a quarter, or by 0.04 × 10²¹ V/m² where it is small."]}, "run_times": {"this_property": ["r²SCAN single point with electric field gradients, 2 runs (12 atoms, spin-polarised): 34 s (700 k-points) and 45 s (1,521 k-points) on 16 vCPUs (AMD EPYC).", "r²SCAN single point (12 atoms, 700 k-points, spin-polarised): 32 s on 16 vCPUs (AMD EPYC).", "Together these used 30 vCPU-minutes."]}}